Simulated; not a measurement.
{"formula": "C15H13NO3", "space_group": "P-1", "property": "orbital make-up of the electronic states", "method": {"name": "r²SCAN+rVV10, with Löwdin's projections of the states", "program": "our DFT code", "known_error": "In our tests on 61 crystals, our DFT code and VASP agreed within 0.05 eV on a centre and 1 point on a share nine times in ten, but another choice of orbitals often changes a share by 10 to 60% of itself, and typically moves a centre by 0.1 eV, or by 0.3 for an early metal's d and 0.7 for a metal's p."}, "notes": ["Our DFT code projects the states on free atoms' orbitals, made orthogonal by Löwdin's method, and our own script averages over energy, so counts and shares are approximate.", "A shell's centre is the mean energy of the middle 80% of its filled states, over all its element's atoms, and its marks are the means around their 10% and 90% points. Its count includes its share of the bonds, so a formally empty shell has one too.", "Energies are from the valence-band top, and states are counted down to −12 eV. A shell may have gaps between its marks, so its centre is a mean and needn't be a level. Weight in a distant band can pull a mark far out, and the centre too.", "The shares of the highest filled and the lowest empty state are means over any states that are degenerate with them. Those within 0.3 eV can differ, since a flatter band nearby can outweigh that state.", "The rest of the states lies in shells that aren't named, such as most elements' outer s, or in no orbital, as between the atoms.", "The remaining notes are on the crystal's structure and ground state.", "In a crystal of molecules, the gap in r²SCAN+rVV10 was typically 35 to 45% narrower than by G₀W₀ in our tests."], "caution": "Some of these results are doubtful; see the notes after them.", "values": {"filled_shells": {"C 2p": {"electrons_per_atom": 2.7, "centre_eV": -5.55, "lower_mark_eV": -9.8, "upper_mark_eV": -1.8}, "H 1s": {"electrons_per_atom": 0.7, "centre_eV": -6.23, "lower_mark_eV": -9.9, "upper_mark_eV": -3.5}, "O 2p": {"electrons_per_atom": 4.3, "centre_eV": -4.82, "lower_mark_eV": -8.7, "upper_mark_eV": -2.0}, "N 2p": {"electrons_per_atom": 3.7, "centre_eV": -5.75, "lower_mark_eV": -10.2, "upper_mark_eV": -0.7}}, "shares_within_0.3_eV_of_the_valence_band_top_percent": {"C 2p": 59, "N 2p": 20, "O 2p": 16, "H 1s": 2, "the rest": 2}, "shares_within_0.3_eV_of_the_conduction_band_bottom_percent": {"C 2p": 77, "O 2p": 18, "H 1s": 1, "the rest": 4}, "shares_of_the_highest_filled_state_percent": {"C 2p": 54, "N 2p": 24, "O 2p": 18, "H 1s": 2, "the rest": 2}, "shares_of_the_lowest_empty_state_percent": {"C 2p": 76, "O 2p": 19, "H 1s": 1, "the rest": 5}}, "structure": {"cell": {"a": 8.038, "b": 7.825, "c": 10.683, "alpha": 88.48, "beta": 78.34, "gamma": 59.96}, "sites": [["C", "2i", -0.0048, 0.2153, 0.4168], ["C", "2i", 0.0442, 0.7188, 0.4558], ["C", "2i", 0.1281, 0.283, 0.5689], ["C", "2i", 0.1423, 0.8041, 0.6318], ["C", "2i", 0.1997, 0.1659, 0.3531], ["C", "2i", 0.2214, 0.6683, 0.3717], ["C", "2i", 0.215, 0.5238, 0.9125], ["C", "2i", 0.2471, 0.9289, 0.0168], ["C", "2i", 0.2489, 0.0185, 0.9033], ["C", "2i", 0.3196, 0.7562, 0.5482], ["C", "2i", 0.3593, 0.6885, 0.4197], ["C", "2i", 0.3986, 0.2034, 0.1638], ["C", "2i", 0.4027, 0.2967, 0.0493], ["C", "2i", 0.4213, 0.7707, 0.0402], ["C", "2i", 0.4252, 0.9509, 0.8128], ["H", "2i", 0.061, 0.6349, 0.9191], ["H", "2i", 0.1144, 0.8559, 0.7311], ["H", "2i", 0.104, 0.4034, 0.2417], ["H", "2i", 0.1107, 0.9797, 0.0873], ["H", "2i", 0.1154, 0.1425, 0.8834], ["H", "2i", 0.2595, 0.4053, 0.8393], ["H", "2i", 0.2486, 0.6152, 0.2728], ["H", "2i", 0.299, 0.0064, 0.3315], ["H", "2i", 0.3061, 0.5923, 0.8893], ["H", "2i", 0.4305, 0.77, 0.5827], ["H", "2i", 0.4202, 0.7007, 0.1287], ["H", "2i", 0.4234, 0.023, 0.7247], ["H", "2i", 0.5009, 0.6505, 0.3588], ["O", "2i", 0.1496, 0.3359, 0.6674], ["O", "2i", 0.2254, 0.449, 0.0358], ["O", "2i", 0.2699, 0.2153, 0.4609], ["N", "2i", 0.2163, 0.2641, 0.2451]], "relaxed_in": "r²SCAN+rVV10", "starting_structure": "a measured one from the Crystallography Open Database"}, "ground_state": {"method": "r²SCAN+rVV10", "program": "our DFT code", "energy_above_hull_meV_per_atom": 206, "magnetic_order": "none"}, "notes_on_the_results": {"notes": ["What a shell has below the lowest energy that is counted, as in the 2s bands of N, O and F, is left out, so its count can be short. That limit may run through a band here, so the marks and centres of N 2p may depend on it.", "The remaining notes are on the crystal's structure and ground state.", "Its volume ends 7% smaller than in the measured structure from which it began. The calculation leaves out thermal and zero-point expansion."]}, "run_times": {"this_property": ["Our DFT code, r²SCAN+rVV10 single point with density of states (64 atoms, 48 k-points, 384-point k-mesh for the density of states): 4.4 min on 16 vCPUs (Intel Xeon)."]}}